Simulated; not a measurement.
{"formula": "ZrCl4", "space_group": "P2/c", "property": "lattice thermal conductivity", "of": {"temperature_K": 300}, "method": {"name": "the phonons' Boltzmann equation with three-phonon, four-phonon and isotope scattering, and wave-like tunnelling between branches, on forces from r²SCAN+rVV10", "program": "The DFT code, phono3py 4.13 and FourPhonon 1.3, with our own scripts for the force constants", "known_error": "In our test of r²SCAN+rVV10 near 300 K on 14 crystals of layers or chains, and none of molecules, it was typically a factor of 1.4 from the measured value, and mostly too high."}, "notes": ["The conductivity is a mean over directions, for the perfect lattice as it is at 0 K, whether or not that survives to this temperature.", "The force constants were fitted to the forces in 142 randomly displaced supercells, with Born charges found by perturbation theory with r²SCAN.", "The strongest bonds set the cubic forces' share, which says little of a loosely held atom.", "The carriers' medians are weighted by the heat that each mode carries, and that of the free path needn't be the product of the other two. These medians follow whichever modes still carry the heat, so more scattering can raise them.", "The carriers' speed along a direction is only its part that way, and the figures that name no direction are of the mean.", "Branches are counted from the lowest at each wavevector.", "The phonons' mesh has 891 wavevectors, and a listed mode's share of the heat is that of all its equivalent wavevectors together. The modes nearest Γ also stand for the longer waves that the mesh misses, so their shares, and those of the lowest frequencies, depend on the mesh. The four-phonon rates are sampled at random, so the lifetime and share of a mode that is scattered mostly that way can be far off.", "Tunnelling between branches is in the conductivity, and is left out of the shares of the heat and of the medians.", "The grains' walls are taken to scatter every phonon. The values by axis within one grain have the bulk crystal's tunnelling.", "An element's sites are numbered in the order in which the structure lists them.", "Wavevectors q are in the reciprocal axes of the conventional cell.", "The remaining notes are on the crystal's structure and ground state.", "The gap of a halide in r²SCAN+rVV10 is typically 25 to 35% too narrow, by our tests."], "caution": "Some of these results are doubtful; see the notes after them.", "structure": {"cell": {"a": 6.307, "b": 7.341, "c": 6.214, "beta": 109.05}, "sites": [["Zr", "2e", 0, 0.1672, 0.25], ["Cl", "4g", 0.2306, 0.1093, 0.9973], ["Cl", "4g", 0.2572, 0.3684, 0.4852]], "relaxed_in": "r²SCAN+rVV10", "starting_structure": "a measured one from the Crystallography Open Database"}, "values": {"conductivity_W_per_m_K": 0.67, "conductivity_by_axis_W_per_m_K": {"a": 0.5, "b": 0.51, "c": 1.0}, "principal_conductivities_W_per_m_K": [0.45, 0.51, 1.0], "isotopically_pure_conductivity_W_per_m_K": 0.67, "conductivity_in_100_nm_grains_W_per_m_K": 0.59, "conductivity_by_axis_within_one_100_nm_grain_W_per_m_K": {"a": 0.45, "b": 0.46, "c": 0.92}, "frequency_below_which_heat_is_carried_in_100_nm_grains_cm-1": {"50%": 33, "90%": 148}, "percent_of_heat_by_the_lowest_three_branches_in_100_nm_grains": 74, "lattice_thermal_diffusivity_mm2_per_s": 0.47, "isochoric_heat_capacity_MJ_per_m3_K": 1.41, "heat_carriers": {"median_free_path_nm": 8.1, "median_speed_km_per_s": 1.6, "median_lifetime_ps": 4.7, "percent_of_heat_capacity_that_carries_half_the_heat": 1.5}, "heat_carriers_along_the_best_direction": {"median_speed_km_per_s": 1.3, "median_lifetime_ps": 4.0, "percent_of_heat_capacity_that_carries_half_the_heat": 1.3}, "heat_carriers_along_the_worst_direction": {"median_speed_km_per_s": 1.2, "median_lifetime_ps": 5.7, "percent_of_heat_capacity_that_carries_half_the_heat": 0.5}, "frequency_below_which_heat_is_carried_cm-1": {"50%": 31, "90%": 136}, "percent_of_heat_by_frequency_cm-1": {"0 to 50": 77, "50 to 100": 8, "100 to 150": 6, "150 to 200": 1, "200 to 250": 1, "250 to 300": 1, "300 to 350": 3, "over 350": 3}, "percent_of_heat_by_branch": {"1": 26, "2": 28, "3": 23, "4": 2, "5": 1, "6": 1, "7 to 30": 19}, "modes_that_carry_the_most_heat": [{"branch": 3, "at": "q = (1/9, 0, −1/11)", "equivalent_wavevectors": 2, "frequency_cm-1": 18, "speed_km_per_s": 3.1, "lifetime_ps": 19, "percent_of_heat": 2.2}, {"branch": 3, "at": "q = (0, 0, 1/11)", "equivalent_wavevectors": 2, "frequency_cm-1": 18, "speed_km_per_s": 3.5, "lifetime_ps": 16, "percent_of_heat": 2.0}, {"branch": 3, "at": "q = (0, 1/9, 1/11)", "equivalent_wavevectors": 4, "frequency_cm-1": 23, "speed_km_per_s": 3.3, "lifetime_ps": 9.9, "percent_of_heat": 1.9}, {"branch": 3, "at": "q = (0, 1/9, 0)", "equivalent_wavevectors": 2, "frequency_cm-1": 13, "speed_km_per_s": 2.6, "lifetime_ps": 24, "percent_of_heat": 1.7}, {"branch": 1, "at": "q = (1/9, 1/9, 0)", "equivalent_wavevectors": 4, "frequency_cm-1": 12, "speed_km_per_s": 2.1, "lifetime_ps": 18, "percent_of_heat": 1.6}, {"branch": 2, "at": "q = (1/9, 0, −1/11)", "equivalent_wavevectors": 2, "frequency_cm-1": 14, "speed_km_per_s": 2.2, "lifetime_ps": 21, "percent_of_heat": 1.2}, {"branch": 3, "at": "q = (1/9, 1/9, −1/11)", "equivalent_wavevectors": 4, "frequency_cm-1": 24, "speed_km_per_s": 3.0, "lifetime_ps": 7.2, "percent_of_heat": 1.2}, {"branch": 3, "at": "q = (1/9, 0, 0)", "equivalent_wavevectors": 2, "frequency_cm-1": 18, "speed_km_per_s": 2.7, "lifetime_ps": 12, "percent_of_heat": 1.1}], "heat_capacity_weighted_anharmonic_linewidth_percent_of_frequency": 4.6, "cubic_forces_at_classical_thermal_displacements_percent_of_harmonic": 20, "four_phonon_percent_of_heat_carrying_phonons_scattering": 20, "tunnelling_percent_of_conductivity": 17}, "ground_state": {"method": "r²SCAN+rVV10", "program": "dft", "energy_above_hull_meV_per_atom": 0, "magnetic_order": "none"}, "notes_on_the_results": {"notes": ["The direction of the lowest principal value lies 1° from the normal to b and c.", "Across weak bonds the value is the least sure: in three layered crystals, other random supercells moved it by 11 to 24%, and the ratio of the best direction to the worst by up to 37%. The middle principal value, 0.51, may be too high, since 22% of it is tunnelling between modes, which this method overestimates across weakly bound chains or molecules.", "The conductivity would be 25% higher without four-phonon scattering, and 1% lower in the relaxation-time approximation.", "Our own correction for the longest sound waves, which phono3py's mesh samples poorly, gives 9% of the conductivity.", "Tunnelling isn't calculated again for the mean values without four-phonon scattering, with one isotope of each element and in grains, but is held at 0.11 W/(m K).", "By the fitted force constants, the lowest optical mode at Γ is 46 cm⁻¹, with 81% of its kinetic energy on Cl (59% on Cl2 and 22% on Cl1) and 19% on Zr; and the lowest mode of the waves that double the cell, at q = (1/2, 0, 0), is 22 cm⁻¹, moving the atoms mostly along c, with 58% of its kinetic energy on Cl (32% on Cl1 and 27% on Cl2) and 42% on Zr. Under 40 cm⁻¹ the fit can be off by tens of cm⁻¹, and can hide a weak instability.", "At 300 K its phonons are strongly damped. Heat then also shifts their frequencies, which is left out, and can change the value by a third or more.", "A separate calculation of its harmonic spectrum, by frozen waves, found no imaginary mode at its own wavevectors."]}, "run_times": {"this_property": ["Drawing of randomly displaced supercells: 2 s on 4 vCPUs (AMD EPYC).", "r²SCAN+rVV10 single point, 110 runs: from 6 s (40 atoms, 4 k-points) to 16 s (50 atoms, 2×2×2 k-mesh) on 16 vCPUs (AMD EPYC), summing to 18 min.", "r²SCAN+rVV10 single point, 36 runs: from 8 s (30 atoms, 4 k-points) to 27 s (50 atoms, 2 k-points) on 4 vCPUs (AMD EPYC), summing to 8.3 min.", "r²SCAN DFPT permittivity and Born charges with their ground state (10 atoms, 45 k-points, further k-points of its own for the field's response): 8 s on 16 vCPUs (AMD EPYC).", "phono3py and FourPhonon, phonon Boltzmann transport with three-phonon scattering and randomly sampled four-phonon processes, after a fit of force constants to given forces (10 atoms, 891 three-phonon q-points): 3.9 min on 16 vCPUs (AMD EPYC).", "Together these used 6.4 vCPU-hours."]}}